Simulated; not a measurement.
{"title": "Selective deposition: binding and first reactions of MeSO₃H [methanesulfonic acid] on amorphous SiO₂ with 4.1 OH per nm²", "notation": "A star marks what is bound to the surface.", "series": [{"series": "Selective deposition: MeSO₃H [methanesulfonic acid] on each surface", "what_changes": "the surface"}, {"series": "Selective deposition: each inhibitor on amorphous SiO₂ with 4.1 OH per nm²", "what_changes": "the inhibitor"}], "method": {"slab": "The slab was cut from a glass that the learned potential PET-MAD-S 1.6 quenched from the melt, and that r²SCAN+rVV10 relaxed to zero stress. Its lower part is held, and the cut bonds there are capped with H or OH. That potential chose which silanols to condense, and annealed the top, and r²SCAN+rVV10 then chose among several forms. For this record DFT relaxed all but the 34 held atoms of the slab's 101 (Si₂₉H₁₂O₆₀), in a periodic cell of 12.05 by 12.04 Å at 91° (1.45 nm²) that is 30 Å high.", "dft": "Plane-wave PAW DFT, with a cutoff of 540 eV (around which the plane waves fade out), the Γ point alone, Gaussian smearing of 0.01 eV and a dipole correction. Each gas is one molecule in a box, at the same cutoff. Structures were converged on r²SCAN+rVV10's own forces, to 0.03 eV/Å unless a doubt says otherwise, by our optimiser, in which a learned potential only chooses the next point. Each energy is then a single point with a search for lower electronic states, magnetic ones included. The values in HSE06-D3(BJ), optB88-vdW, rev-vdW-DF2 and ωB97M-V are such single points on r²SCAN+rVV10's structures, and not those methods' own minima or saddles.", "search_for_poses": "Poses of the whole molecule were proposed by the learned potential PET-MAD-S 1.6.0 and another learned potential, from 240 starts and by brief heating. DFT relaxed 7 of the lowest. The bound state is the lowest that stayed whole, of those and of the reactions' own starts, and a lower one may exist.", "search_for_reactions": "The sorts of reaction were chosen by rule, from the molecule's groups and the face's sites. Each was searched with the potential PET-MAD (PET-MAD-S 1.6, learned from r²SCAN without spin), with D3(BJ) added, from many docked starts at a few sites of each kind and from the lowest poses, by climbing from half-made bonds and by driving them. A second search with a learned potential proposed further paths. DFT followed the likeliest paths of the likeliest sorts, going by their tops and by how firmly their products are held. A product is its own path's, and a lower one may lie at another site. A saddle has a negative curvature in DFT, and was followed down on both sides. No barrier was searched for between the gas, the bound state and a path's own start. A lower path, or another reaction altogether, may exist.", "warnings": "The optimiser's points go through the program's interface for dynamics, which can warn of a trajectory's energy whenever the search jumps to an unrelated structure. A real change of electronic state at a given structure shows against its single point, and is then listed as a doubt.", "states": "All of these are r²SCAN+rVV10's, unless a key names another method. An atom's number is its place in the cell, and a bonded neighbour is any atom within about 1.3 times the sum of the covalent radii, which at a saddle can be a mere contact. Energies count from the surface before the step, with any arriving gas far away. An imaginary wavenumber is from DFT's curvature along a direction that the optimiser's model gave, so its size is a lower limit. A slab's gap and edges are those of the whole thin slab at its k-points, surface states and underside included, so they aren't the material's own. Where a molecule has no bound empty level, its LUMO is a state of its box. The dipole is the whole cell's, and is positive where its positive end is on top. Lists of vibrations hold the other atoms still, and so can give a smaller imaginary one. Positions are those of the molecule and the atoms that hold it, with the vacuum along +z."}, "known_errors": ["This method's transition states missed our check against measurements: r²SCAN+rVV10 put 18 of 19, mostly of small molecules on silicon and metals, lower against the gas than experiments do, and was off by 0.38 eV on average (76% of their mean size, or 3.7 decades in a rate at 250 °C), and rev-vdW-DF2 by 0.30 eV (59%). A second check judged r²SCAN+rVV10's mean errors by pass marks that we fixed beforehand. Its measurements are mostly of small molecules, and its desorptions mostly of weakly bound ones, near 200 K. The 55 free-energy barriers to desorption from metals were 22% off, mostly too high, which passes, but is no better than guessing one value for all (rev-vdW-DF2 was 30% off, mostly too low, and misses). Without Au and Ag r²SCAN+rVV10's error is 32%, which would miss. The 31 on bare oxides and graphite were 18% off, which passes (rev-vdW-DF2 was 29% off, and misses). The 20 prefactors of desorption were 1.5 decades off, mostly too high, which only just passes, but is no better than guessing one value for all. The 16 free-energy barriers to a first reaction on metals were 26% off, mostly too low, which misses (rev-vdW-DF2 was 26% off, mostly too low, and misses). The 14 free-energy barriers to a layer's decomposition on metals were 51% off, mostly too high, which misses, and is no better than guessing one value for all (rev-vdW-DF2 was 50% off, and misses). The worst was four times too high, in a perfect layer that left its fragments no free site, and 3 more layers gave no value. The 10 chances that a precursor reacts at a collision were 4.2 decades off, too high in 8, which misses, and is no better than guessing one value for all (rev-vdW-DF2 was 4.0 decades off, too high in 8, and misses). About half of those references are our estimates from the dose that saturates a face, whereas the calculation is for its best site. The 12 chances that H₂ or CH₄ reacts at a collision with a metal were 1.6 decades off, too high in 12, which passes (rev-vdW-DF2 was 1.0 decades off, too high in 10, and passes). The 43 full layers' densities were 27% off, which misses. On metals the outcome was right for 42 of 43 molecules that react on heating, and 18 of 27 that leave whole, which misses. Another 5 of its slowest cases hadn't ended. No rate was checked for a precursor of Mo, Ru or Hf, on a native oxide, or for any precursor on a layer.", "In r²SCAN+rVV10, 39 bound states moved by 0.02 eV on average (1% of the binding), and by 0.2 eV at most. The tops of 34 fastest reactions moved by 0.11 eV (11% of the barrier): four were lower by 0.1 to 0.5 eV, and three were higher, the worst by 0.8 and 1.2 eV. Once a slower reaction's top fell by 0.5 eV, which made it the fastest. Both searches share their potentials and their rules for sites, so they can miss the same path.", "Outside the rates, energies are electronic ones, extrapolated to no smearing, with no zero-point, thermal or entropy terms and no spin–orbit coupling. They hold for this slab and coverage, and the slab's size wasn't varied for this case.", "The face is one ideal slab, without steps, defects or impurities other than any that its description names, and it carries one such molecule in each cell.", "These are calculated steps on ideal slabs, and no forecast of whether or where a film grows, even where the methods agree. A rule that we built on such steps called 22 of 50 published cases of selective deposition rightly (44%), where always saying “no selectivity” gets 25.", "The SiO₂ slab isn't in its lowest form. The values here count from the slab as it was prepared, unless they say otherwise."], "doubts": ["This is one patch of 1.5 nm² of one glass, whose sites differ from each other and from other patches'. It has strained small rings, and hollows about 5 Å deep."], "binding": {"value": {"quantity": "adsorption energy, which is negative where it binds. With its sign turned it's the barrier to desorption, if none lies in the way of adsorption", "eV": {"r²SCAN+rVV10": -1.24, "HSE06-D3(BJ)": -1.32, "optB88-vdW": -1.35, "rev-vdW-DF2": -1.16, "ωB97M-V": -1.25}, "agreement": "The slab's 5 methods with dispersion agree on the sign, and span 0.19 eV, or 15% of r²SCAN+rVV10's value."}, "relaxed_poses_above_the_lowest_in_r²SCAN+rVV10_eV": "0.00, 0.10, 0.10, 0.10, 0.14, 0.14, 0.30. These are the relaxations' own energies, before any search for a lower magnetic state.", "held_by": "1 hydrogen bond between its H and the face's O and 2 hydrogen bonds between its O and the face's H", "shortest_distances_Å": {"its H to the face's O": 1.59, "its O to the face's H": 1.75}, "its_most_stretched_bond": "O–H, by 4%", "states": {"the surface alone": {"bonded_neighbours_Å": {"O96": "H97 0.97, Si72 1.63", "H99": "O98 0.98"}, "bader_charges_e": {"O96": -1.46, "H99": 0.66}, "gap_eV": {"r²SCAN+rVV10": 6.22, "HSE06-D3(BJ)": 7.34}, "band_edges_from_the_vacuum_eV": {"r²SCAN+rVV10": {"highest_filled": -8.15, "lowest_empty": -1.93}, "HSE06-D3(BJ)": {"highest_filled": -9.09, "lowest_empty": -1.75}}, "dipole_e_Å": -0.49}, "the free molecule": {"bonded_neighbours_Å": {"S103": "O104 1.42, O105 1.43, O106 1.61, C102 1.77", "O105": "S103 1.43", "H110": "O106 0.97"}, "bader_charges_e": {"S103": 3.29, "O105": -1.38, "H110": 0.62}, "homo_lumo_gap_eV": {"r²SCAN+rVV10": 7.47, "HSE06-D3(BJ)": 8.05}}, "the bound molecule": {"bonded_neighbours_Å": {"O96": "H97 0.98, Si72 1.63", "H99": "O98 0.98", "S103": "O104 1.43, O105 1.44, O106 1.56, C102 1.76", "O105": "S103 1.44", "H110": "O106 1.01"}, "bader_charges_e": {"O96": -1.48, "H99": 0.66, "S103": 3.33, "O105": -1.4, "H110": 0.66, "sum over the atoms from the gas": -0.02}, "gap_eV": {"r²SCAN+rVV10": 6.27, "HSE06-D3(BJ)": 7.37}, "dipole_e_Å": -0.84}}, "vibrations": {"method": "r²SCAN+rVV10, harmonic, with imaginary wavenumbers written as negative", "moving_atoms": "CH7O4S", "zero_point_energy_less_the_reactants_eV": 0.06, "wavenumbers_per_cm": [3518, 3407, 3297, 3169, 3152, 3050, 2919, 1458, 1442, 1409, 1345, 1319, 1188, 1167, 1002, 993, 973, 945, 910, 843, 761, 731, 709, 592, 570, 533, 494, 485, 354, 334, 318, 282, 244, 139, 134, 111, 56, 50, 34]}, "positions_Å": "Si72 32.49 6.46 14.72; O96 31.47 5.66 15.71; H97 31.62 4.70 15.87; O98 31.38 2.96 16.09; H99 30.47 3.15 16.42; C102 28.57 4.73 14.15; S103 28.27 4.94 15.87; O104 26.87 5.19 16.09; O105 28.88 3.84 16.57; O106 29.01 6.27 16.21; H107 28.18 5.60 13.62; H108 28.06 3.82 13.83; H109 29.65 4.64 14.00; H110 30.00 6.11 16.11"}, "reactions": [{"sort": "condensation of its O–H with the face's O–H group", "equation": "OH* + MeSO₃H → O₃SMe* + H₂O", "reacting_bonds": {"where_the_path's_search_began": "in place of an OH bonded to one Si, with the acid's other O binding", "bonds_to_form": ["H110–O92", "Si71–O105"], "bonds_to_break": ["O106–H110", "Si71–O92"]}, "outcome": "Two saddles were found on the path.", "clusters": "A value “on a cluster” is the slab's in ωB97M-V, plus the named method's less ωB97M-V's on CH8O7SSi, which is cut from each structure around the reacting atoms, with H on its 3 cut bonds. A gas is its own cluster. Those runs are the DFT code's, all-electron and scalar-relativistic, with the functionals in x2c-TZVPPall with added diffuse functions, and with no counterpoise correction. CCSD(T) is on restricted Hartree–Fock orbitals, with a frozen core and frozen natural orbitals, in x2c-TZVPPall, and MP2 adds the step to x2c-QZVPPall with diffuse functions, without extrapolating. Whatever the cluster leaves out, such as most of a molecule's binding by dispersion, stays the hybrid's. As a test of the cut, the change from r²SCAN+rVV10 to ωB97M-V in the barrier differs by 0.01 eV between cluster and slab, or 1% of that value.", "values": [{"quantity": "barrier, from the bound molecule to the highest saddle", "eV": {"r²SCAN+rVV10": 0.64, "HSE06-D3(BJ)": 0.75, "optB88-vdW": 0.77, "rev-vdW-DF2": 0.7, "ωB97M-V": 0.72}, "agreement": "The slab's 5 methods with dispersion span 0.13 eV, or 20% of r²SCAN+rVV10's value."}, {"quantity": "energy of the highest saddle, from the reactants apart", "eV": {"r²SCAN+rVV10": -0.6, "CCSD(T) on a cluster": -0.48, "HSE06-D3(BJ)": -0.57, "optB88-vdW": -0.58, "rev-vdW-DF2": -0.46, "ωB97M-V": -0.53}, "agreement": "The slab's 5 methods with dispersion agree on the sign, and span 0.14 eV, or 23% of r²SCAN+rVV10's value."}, {"quantity": "reaction energy with all the products on the surface, from the reactants apart", "eV": {"r²SCAN+rVV10": -0.84, "CCSD(T) on a cluster": -0.86, "HSE06-D3(BJ)": -0.83, "optB88-vdW": -0.83, "rev-vdW-DF2": -0.7, "ωB97M-V": -0.85}, "agreement": "The slab's 5 methods with dispersion agree on the sign, and span 0.15 eV, or 18% of r²SCAN+rVV10's value."}, {"quantity": "reaction energy with the by-product in the gas, from the reactants apart", "eV": {"r²SCAN+rVV10": -0.4, "CCSD(T) on a cluster": -0.44, "HSE06-D3(BJ)": -0.45, "optB88-vdW": -0.44, "rev-vdW-DF2": -0.35, "ωB97M-V": -0.42}, "agreement": "The slab's 5 methods with dispersion agree on the sign, and span 0.10 eV, or 25% of r²SCAN+rVV10's value."}, {"quantity": "desorption energy of the by-product, which includes the surface's relaxation afterwards, with no barrier searched for", "eV": {"r²SCAN+rVV10": 0.44, "CCSD(T) on a cluster": 0.42, "HSE06-D3(BJ)": 0.37, "optB88-vdW": 0.39, "rev-vdW-DF2": 0.35, "ωB97M-V": 0.43}, "agreement": "The slab's 5 methods with dispersion agree on the sign, and span 0.09 eV, or 20% of r²SCAN+rVV10's value."}], "notes": ["Where two minima follow each other on the path, the saddle between them wasn't located. They can differ in conformation or in bonding."], "states": [{"state": "the path's start", "is": "a minimum", "energy_eV": -1.05, "lengths_Å": {"H110–O92": 1.68, "Si71–O105": 3.51, "O106–H110": 1.0, "Si71–O92": 1.65}, "bonded_neighbours_Å": {"Si71": "O65 1.60, O78 1.61, O66 1.63, O92 1.65", "O92": "H93 0.96, Si71 1.65", "O105": "S103 1.43", "O106": "H110 1.00, S103 1.57", "H110": "O106 1.00"}, "bader_charges_e": {"Si71": 3.36, "O92": -1.42, "O105": -1.39, "O106": -1.31, "H110": 0.66, "sum over the atoms from the gas": 0.0}, "gap_eV": {"r²SCAN+rVV10": 6.22, "HSE06-D3(BJ)": 7.32}, "dipole_e_Å": -0.45}, {"state": "saddle 1", "is": "a saddle", "energy_eV": -0.6, "lengths_Å": {"H110–O92": 1.12, "Si71–O105": 2.12, "O106–H110": 1.3, "Si71–O92": 1.74}, "angles_deg": {"O106–H110–O92": 166, "Si71–O92–H110": 122, "O92–Si71–O105": 80}, "imaginary_wavenumber_per_cm": 169, "bonded_neighbours_Å": {"Si71": "O65 1.62, O66 1.63, O78 1.67, O92 1.74, O105 2.12", "O92": "H93 0.99, H110 1.12, Si71 1.74", "O105": "S103 1.49, Si71 2.12", "O106": "S103 1.49", "H110": "O92 1.12"}, "bader_charges_e": {"Si71": 3.35, "O92": -1.41, "O105": -1.44, "O106": -1.37, "H110": 0.66}, "gap_eV": {"r²SCAN+rVV10": 6.22, "HSE06-D3(BJ)": 7.32}, "dipole_e_Å": -0.38}, {"state": "intermediate 1", "is": "a minimum", "energy_eV": -0.62, "lengths_Å": {"H110–O92": 1.03, "Si71–O105": 1.93, "O106–H110": 1.48, "Si71–O92": 1.78}}, {"state": "intermediate 2", "is": "a minimum", "energy_eV": -0.68, "lengths_Å": {"H110–O92": 0.97, "Si71–O105": 1.69, "O106–H110": 2.06, "Si71–O92": 2.17}}, {"state": "saddle 2", "is": "a saddle", "energy_eV": -0.68, "lengths_Å": {"H110–O92": 0.97, "Si71–O105": 1.69, "O106–H110": 2.13, "Si71–O92": 2.27}, "angles_deg": {"O106–H110–O92": 131, "Si71–O92–H110": 104, "O92–Si71–O105": 80}, "imaginary_wavenumber_per_cm": 42, "bonded_neighbours_Å": {"Si71": "O78 1.62, O65 1.64, O66 1.64, O105 1.69, O92 2.27", "O92": "H110 0.97, H93 0.97, Si71 2.27", "O105": "S103 1.55, Si71 1.69", "O106": "S103 1.44", "H110": "O92 0.97"}, "bader_charges_e": {"Si71": 3.36, "O92": -1.21, "O105": -1.52, "O106": -1.38, "H110": 0.61}, "gap_eV": {"r²SCAN+rVV10": 6.17, "HSE06-D3(BJ)": 7.3}, "dipole_e_Å": -0.38}, {"state": "the path's end", "is": "a minimum", "energy_eV": -0.84, "lengths_Å": {"H110–O92": 0.97, "Si71–O105": 1.66, "O106–H110": 2.41, "Si71–O92": 4.03}, "bonded_neighbours_Å": {"Si71": "O78 1.60, O65 1.60, O66 1.63, O105 1.66", "O92": "H93 0.96, H110 0.97", "O105": "S103 1.58, Si71 1.66", "O106": "S103 1.43", "H110": "O92 0.97"}, "bader_charges_e": {"Si71": 3.36, "O92": -1.19, "O105": -1.5, "O106": -1.39, "H110": 0.61}, "gap_eV": {"r²SCAN+rVV10": 5.66, "HSE06-D3(BJ)": 6.89}, "dipole_e_Å": -0.37}, {"state": "the surface after the step", "is": "a minimum", "lengths_Å": {"Si71–O105": 1.67}, "bonded_neighbours_Å": {"Si71": "O78 1.59, O65 1.60, O66 1.63, O105 1.67", "O105": "S103 1.58, Si71 1.67", "O106": "S103 1.43"}, "bader_charges_e": {"Si71": 3.35, "O105": -1.51, "O106": -1.37}, "gap_eV": {"r²SCAN+rVV10": 6.23, "HSE06-D3(BJ)": 7.38}, "band_edges_from_the_vacuum_eV": {"r²SCAN+rVV10": {"highest_filled": -7.98, "lowest_empty": -1.75}, "HSE06-D3(BJ)": {"highest_filled": -8.92, "lowest_empty": -1.54}}, "dipole_e_Å": -0.38}, {"state": "the leaving gas", "is": "a molecule of H₂O", "lengths_Å": {"H110–O92": 0.96}, "bonded_neighbours_Å": {"O92": "H93 0.96, H110 0.96", "H110": "O92 0.96"}, "bader_charges_e": {"O92": -1.13, "H110": 0.57}, "homo_lumo_gap_eV": {"r²SCAN+rVV10": 7.22, "HSE06-D3(BJ)": 7.97}}], "vibrations_at_its_top": {"method": "r²SCAN+rVV10, harmonic, with imaginary wavenumbers written as negative", "moving_atoms": "CH7O6SSi", "zero_point_energy_less_the_reactants_eV": 0.02, "wavenumbers_per_cm": [3363, 3348, 3233, 3171, 3164, 3057, 1716, 1510, 1441, 1438, 1340, 1322, 1236, 1124, 1093, 1036, 1023, 973, 967, 954, 934, 813, 795, 777, 754, 731, 694, 643, 573, 558, 522, 515, 431, 415, 388, 367, 310, 298, 281, 235, 213, 188, 147, 135, 104, 82, 55, -168]}, "positions_Å": {"saddle 1": "O65 10.59 1.87 13.45; O66 10.72 -0.88 14.00; Si71 10.36 0.64 14.48; O78 8.69 0.59 14.45; O92 10.32 1.02 16.17; H93 9.49 1.50 16.41; C102 14.71 1.50 15.94; S103 13.03 1.92 15.71; O104 12.96 3.24 15.12; O105 12.43 0.84 14.88; O106 12.38 1.87 17.06; H107 15.13 2.22 16.64; H108 15.21 1.56 14.98; H109 14.77 0.49 16.34; H110 11.22 1.39 16.72", "the surface after the step": "O65 10.70 1.83 13.39; O66 10.55 -0.83 13.87; Si71 10.26 0.68 14.42; O78 8.76 0.97 14.86; C102 12.51 1.33 17.89; S103 11.59 2.08 16.60; O104 12.47 2.94 15.84; O105 11.29 0.80 15.73; O106 10.36 2.63 17.09; H107 12.78 2.13 18.57; H108 13.39 0.86 17.47; H109 11.87 0.60 18.39"}}, {"sort": "scission of its O–H bond", "equation": "MeSO₃H → O₃SMe* + H*, by O–H scission, opening one of the face's Si–O bonds", "reacting_bonds": {"where_the_path's_search_began": "with the molecule's H brought to an O atom bonded to two Si, and its O to a Si atom bonded to four O, across the bond between those", "bonds_to_form": ["H110–O78", "O105–Si71"], "bonds_to_break": ["O106–H110", "O78–Si71"]}, "outcome": "One saddle was found on the path. Another proposed path has a saddle 0.14 eV lower in r²SCAN+rVV10, but was passed over, as its product was poorer or its other stages higher or not found.", "values": [{"quantity": "barrier, from the bound molecule to the highest saddle", "eV": {"r²SCAN+rVV10": 1.22, "HSE06-D3(BJ)": 1.33, "optB88-vdW": 1.31, "rev-vdW-DF2": 1.2, "ωB97M-V": 1.29}, "agreement": "The slab's 5 methods with dispersion span 0.13 eV, or 11% of r²SCAN+rVV10's value."}, {"quantity": "energy of the highest saddle, from the reactants apart", "eV": {"r²SCAN+rVV10": -0.02, "HSE06-D3(BJ)": 0.01, "optB88-vdW": -0.04, "rev-vdW-DF2": 0.04, "ωB97M-V": 0.04}, "agreement": "The slab's 5 methods with dispersion disagree on the sign, and span 0.08 eV."}, {"quantity": "reaction energy with all the products on the surface, from the reactants apart", "eV": {"r²SCAN+rVV10": -1.16, "HSE06-D3(BJ)": -1.21, "optB88-vdW": -1.24, "rev-vdW-DF2": -1.08, "ωB97M-V": -1.18}, "agreement": "The slab's 5 methods with dispersion agree on the sign, and span 0.16 eV, or 14% of r²SCAN+rVV10's value."}], "states": [{"state": "the saddle", "is": "a saddle", "energy_eV": -0.02, "lengths_Å": {"H110–O78": 1.07, "O105–Si71": 2.0, "O106–H110": 1.42, "O78–Si71": 1.83}, "angles_deg": {"O106–H110–O78": 169, "Si71–O78–H110": 106, "O78–Si71–O105": 81}, "imaginary_wavenumber_per_cm": 64, "bonded_neighbours_Å": {"Si71": "O92 1.62, O65 1.64, O66 1.65, O78 1.83, O105 2.00", "O78": "H110 1.07, Si74 1.72, Si71 1.83", "O105": "S103 1.52, Si71 2.00", "O106": "S103 1.48", "H110": "O78 1.07"}, "bader_charges_e": {"Si71": 3.34, "O78": -1.56, "O105": -1.46, "O106": -1.38, "H110": 0.65, "sum over the atoms from the gas": -0.13}, "gap_eV": {"r²SCAN+rVV10": 6.16, "HSE06-D3(BJ)": 7.25}, "dipole_e_Å": -0.36}, {"state": "the path's end", "is": "a minimum", "energy_eV": -1.16, "lengths_Å": {"H110–O78": 0.97, "O105–Si71": 1.68, "O106–H110": 1.85, "O78–Si71": 3.8}, "bonded_neighbours_Å": {"Si71": "O65 1.60, O92 1.61, O66 1.63, O105 1.68", "O78": "H110 0.97, Si74 1.63", "O105": "S103 1.58, Si71 1.68", "O106": "S103 1.43", "H110": "O78 0.97"}, "bader_charges_e": {"Si71": 3.35, "O78": -1.47, "O105": -1.52, "O106": -1.38, "H110": 0.64, "sum over the atoms from the gas": -0.19}, "gap_eV": {"r²SCAN+rVV10": 6.23, "HSE06-D3(BJ)": 7.38}, "dipole_e_Å": -0.35}]}], "rates": {"about": "Rates are by transition-state theory, from each named method's energies on r²SCAN+rVV10's structures, with a value for each temperature. The spread is the range of the methods' logarithms. rev-vdW-DF2 and optB88-vdW are close kin, so their agreement shows little. Gases are ideal, with their translation, rigid rotation, symmetry number and spin. Calculated vibrations are r²SCAN+rVV10's harmonic ones, of the whole molecule and of the surface's light atoms that it engages. A small imaginary one counts as real, and any under 50 cm⁻¹ is raised to that. Estimated vibrations come from a rule of ours, which turns a gas's rigid motions into soft vibrations and is fitted to calculated ones, so their prefactors are only typical ones. On 919 calculated states, most of them outside that fit, it misses the free energy's thermal part by 12% on average (about 13-fold in a rate at 280 °C), and by far more with bulky ligands, so it's shifted to match a like calculated state where there is one. Every site is taken to cover 0.2 nm², to match the calculated one, to ignore its neighbours and to trap each molecule that strikes it while it's empty. Desorption follows from that by detailed balance. “At once” marks a constant over kT/h, about 10¹³ s⁻¹, where this theory fails and no spread is given. A reaction's rate is how fast an unreacted site is converted for good, if that were its only reaction. A product can fall back until its by-product leaves, or until a further step uses it up, which is assumed to take a second. Only the time that a site spends unreacted is counted, so a rate can exceed that step's. The rate includes the wait for a molecule, so it can't exceed the collisions, and methods that all reach that limit may still differ on the barrier. Tunnelling, other conformers and a weakly bound molecule's free gliding are left out, so the spread isn't the whole error. These are single steps on an ideal face, and not rates of growth.", "celsius": [150, 250, 350, 450], "gas_pressure_Pa": 10, "log10_collisions_with_a_site_per_second": [4.4, 4.4, 4.3, 4.3], "the_whole_molecule": {"vibrations": "calculated", "entropy_of_adsorption_J_per_mol_K_at_250_C_and_1_bar": -193, "desorption": {"log10_prefactor_per_second_at_250_C": 18.2, "arrhenius_activation_energy_eV_at_250_C": {"r²SCAN+rVV10": 1.16, "rev-vdW-DF2": 1.08, "optB88-vdW": 1.27, "HSE06-D3(BJ)": 1.24, "ωB97M-V": 1.17}, "log10_rate_constant_per_second": {"r²SCAN+rVV10": [4.4, 7.1, 8.9, 10.1], "rev-vdW-DF2": [5.4, 7.8, 9.5, 10.7], "optB88-vdW": [3.1, 6.0, 8.0, 9.3], "HSE06-D3(BJ)": [3.4, 6.2, 8.1, 9.5], "ωB97M-V": [4.3, 7.0, 8.8, 10.0], "spread": [2.3, 1.8, 1.5, 1.4]}}, "log10_share_of_sites_taken_if_it_did_not_react": {"r²SCAN+rVV10": [-0.3, -2.7, -4.5, -5.8], "rev-vdW-DF2": [-1.0, -3.5, -5.2, -6.4], "optB88-vdW": [0.0, -1.6, -3.6, -5.0], "HSE06-D3(BJ)": [0.0, -1.9, -3.8, -5.2], "ωB97M-V": [-0.2, -2.6, -4.4, -5.7], "spread": [1.0, 1.9, 1.6, 1.4]}}, "reactions": [{"equation": "OH* + MeSO₃H → O₃SMe* + H₂O", "vibrations": "calculated", "over_its_transition_state_from_the_bound_molecule": {"log10_prefactor_per_second_at_250_C": 11.0, "arrhenius_activation_energy_eV_at_250_C": {"r²SCAN+rVV10": 0.57, "rev-vdW-DF2": 0.63, "optB88-vdW": 0.7, "HSE06-D3(BJ)": 0.68, "ωB97M-V": 0.65}, "log10_rate_constant_per_second": {"r²SCAN+rVV10": [4.2, 5.5, 6.4, 7.0], "rev-vdW-DF2": [3.5, 4.9, 5.9, 6.6], "optB88-vdW": [2.6, 4.2, 5.3, 6.1], "HSE06-D3(BJ)": [2.9, 4.4, 5.5, 6.2], "ωB97M-V": [3.3, 4.7, 5.7, 6.5], "spread": [1.6, 1.3, 1.1, 0.9]}}, "log10_reverse_rate_constant_per_second": {"r²SCAN+rVV10": [8.2, 8.6, 8.8, 8.9], "rev-vdW-DF2": [8.3, 8.6, 8.8, 8.9], "optB88-vdW": [8.1, 8.4, 8.7, 8.8], "HSE06-D3(BJ)": [8.1, 8.5, 8.7, 8.9], "ωB97M-V": [7.3, 7.8, 8.2, 8.4], "spread": [1.0, 0.8, 0.6, 0.5]}, "desorption_of_its_by_product": {"log10_prefactor_per_second_at_250_C": 15.0, "arrhenius_activation_energy_eV_at_250_C": {"r²SCAN+rVV10": 0.33, "rev-vdW-DF2": 0.23, "optB88-vdW": 0.27, "HSE06-D3(BJ)": 0.26, "ωB97M-V": 0.31}, "log10_rate_constant_per_second": {"r²SCAN+rVV10": [11.1, 11.9, 12.4, 12.7], "rev-vdW-DF2": [12.2, 12.8, "at once", "at once"], "optB88-vdW": [11.7, 12.4, 12.8, 13.1], "HSE06-D3(BJ)": [11.9, 12.5, 12.9, "at once"], "ωB97M-V": [11.3, 12.0, 12.5, 12.8], "spread": [1.1, 0.9, null, null]}}, "log10_chance_that_a_colliding_molecule_reacts_before_it_leaves": {"r²SCAN+rVV10": [-0.4, -1.6, -2.4, -3.1], "rev-vdW-DF2": [-1.9, -2.9, -3.6, -4.1], "optB88-vdW": [-0.6, -1.8, -2.6, -3.2], "HSE06-D3(BJ)": [-0.6, -1.8, -2.7, -3.3], "ωB97M-V": [-1.1, -2.2, -3.0, -3.6], "spread": [1.5, 1.3, 1.2, 1.0]}, "log10_rate_per_site_per_second_if_it_were_the_only_reaction": {"r²SCAN+rVV10": [3.8, 2.8, 1.9, 1.2], "rev-vdW-DF2": [2.5, 1.5, 0.7, 0.2], "optB88-vdW": [2.6, 2.6, 1.7, 1.1], "HSE06-D3(BJ)": [2.8, 2.6, 1.7, 1.0], "ωB97M-V": [3.0, 2.1, 1.3, 0.7], "spread": [1.3, 1.3, 1.2, 1.0]}}, {"equation": "MeSO₃H → O₃SMe* + H*, by O–H scission, opening one of the face's Si–O bonds", "note": "By r²SCAN+rVV10 at 250 °C its product mostly falls back, so its rate rests on the assumed further step, and would be higher if that is quicker.", "vibrations": "calculated and estimated", "over_its_transition_state_from_the_bound_molecule": {"log10_prefactor_per_second_at_250_C": 11.0, "log10_rate_constant_per_second": {"r²SCAN+rVV10": [-3.4, -0.6, 1.2, 2.6], "rev-vdW-DF2": [-3.1, -0.4, 1.4, 2.7], "optB88-vdW": [-4.4, -1.5, 0.5, 2.0], "HSE06-D3(BJ)": [-4.7, -1.7, 0.3, 1.8], "ωB97M-V": [-4.2, -1.3, 0.7, 2.1], "spread": [1.6, 1.3, 1.1, 0.9]}}, "log10_rate_per_site_per_second_if_it_were_the_only_reaction": {"r²SCAN+rVV10": [-3.7, -5.0, -6.8, -8.1], "rev-vdW-DF2": [-4.2, -5.8, -7.5, -8.7], "optB88-vdW": [-4.5, -4.3, -6.2, -7.6], "HSE06-D3(BJ)": [-4.7, -4.6, -6.4, -7.8], "ωB97M-V": [-4.5, -4.9, -6.7, -8.0], "spread": [1.0, 1.5, 1.3, 1.1]}}]}, "run_times": ["placing of the adsorbate's starts, by geometry alone: 3 s on 4 vCPUs (AMD EPYC).", "relaxations with a learned potential, and not DFT, 2 runs (110 atoms): 2 to 41 s each on one shared H100.", "anneals by molecular dynamics, and relaxations with a learned potential, and not DFT, 3 runs (107 to 110 atoms): 33 to 71 s each on one shared H100.", "search for poses with the learned potential PET-MAD-S 1.6.0 and D3 (110 atoms): 1,076 s on 16 vCPUs (AMD EPYC).", "r²SCAN+rVV10 relaxation, with the learned potential PET-MAD choosing the steps, 14 runs (101 to 110 atoms): 36 to 75 s each on 16 vCPUs (AMD EPYC, Intel Xeon).", "r²SCAN+rVV10 single point, with a search for lower electronic states, 18 runs (101 to 110 atoms): 43 to 65 s each on 16 vCPUs (AMD EPYC).", "r²SCAN+rVV10 relaxation of a molecule in the DFT code, with the learned potential PET-MAD choosing the steps, 2 runs (3 to 9 atoms): 20 to 24 s each on 8 vCPUs (AMD EPYC).", "r²SCAN+rVV10 single point of a molecule in the DFT code, with a search for lower electronic states, 2 runs (3 to 9 atoms): 17 to 21 s each on 8 vCPUs (AMD EPYC).", "search for the step's paths with the learned potential PET-MAD and D3(BJ), 2 runs (110 atoms): 4,719 to 5,789 s each on 16 vCPUs (AMD EPYC).", "first guesses at the step's saddles with the learned potential PET-MAD and D3(BJ), 2 runs (110 atoms): 374 to 501 s each on 16 vCPUs (AMD EPYC).", "searches for saddles and their ends with a learned potential, and not DFT, 6 runs (110 atoms): 48 to 366 s each on one shared H100.", "turning groups about their bonds, with no energies, 2 runs: 2 to 3 s each on 4 vCPUs (AMD EPYC, Intel Xeon).", "checks of the proposed structures with the learned potential PET-MAD and D3(BJ), 2 runs (110 atoms): 178 to 305 s each on 8 vCPUs (Intel Xeon).", "r²SCAN+rVV10 search for saddles and their ends in the DFT code, with the learned potential PET-MAD choosing the steps, 2 runs (110 atoms): 1,019 to 1,150 s each on 16 vCPUs (AMD EPYC).", "rev-vdW-DF2 single point of a molecule in the DFT code, with a search for lower electronic states, 2 runs (3 to 9 atoms): 10 to 22 s each on 8 vCPUs (AMD EPYC).", "optB88-vdW single point of a molecule in the DFT code, with a search for lower electronic states, 2 runs (3 to 9 atoms): 11 to 17 s each on 8 vCPUs (AMD EPYC).", "HSE06-D3(BJ) single point of a molecule in the DFT code, with a search for lower electronic states, 2 runs (3 to 9 atoms): 11 to 26 s each on 8 vCPUs (AMD EPYC).", "ωB97M-V single point of a molecule in the DFT code, with a search for lower electronic states, 2 runs (3 to 9 atoms): 30 to 60 s each on 8 vCPUs (AMD EPYC).", "rev-vdW-DF2 single point, with a search for lower electronic states, 2 runs (101 to 110 atoms): 30 to 47 s each on 16 vCPUs (AMD EPYC).", "optB88-vdW single point, with a search for lower electronic states, 2 runs (101 to 110 atoms): 28 to 70 s each on 16 vCPUs (AMD EPYC).", "HSE06-D3(BJ) single point, with a search for lower electronic states, 2 runs (101 to 110 atoms): 16 s each on one H200.", "ωB97M-V single point, with a search for lower electronic states, 2 runs (101 to 110 atoms): 28 to 32 s each on one H200.", "rev-vdW-DF2 single points on 5 structures in the DFT code, with a search for lower electronic states (110 atoms): 180 s on 16 vCPUs (AMD EPYC).", "optB88-vdW single points on 5 structures in the DFT code, with a search for lower electronic states (110 atoms): 233 s on 16 vCPUs (AMD EPYC).", "HSE06-D3(BJ) single points on 5 structures in the DFT code, with a search for lower electronic states (110 atoms): 61 s on one H200.", "ωB97M-V single points on 5 structures in the DFT code, with a search for lower electronic states (110 atoms): 160 s on one H200.", "rev-vdW-DF2 single points on 3 structures in the DFT code, with a search for lower electronic states (110 atoms): 144 s on 16 vCPUs (AMD EPYC).", "optB88-vdW single points on 3 structures in the DFT code, with a search for lower electronic states (110 atoms): 148 s on 16 vCPUs (AMD EPYC).", "HSE06-D3(BJ) single points on 3 structures in the DFT code, with a search for lower electronic states (110 atoms): 46 s on one H200.", "ωB97M-V single points on 3 structures in the DFT code, with a search for lower electronic states (110 atoms): 78 s on one H200.", "r²SCAN+rVV10 force constants by finite differences in the DFT code, 10 runs (101 to 110 atoms): 181 to 815 s each on 16 vCPUs (AMD EPYC).", "r²SCAN+rVV10 force constants by finite differences in the DFT code, 2 runs (3 to 9 atoms): 42 to 201 s each on 8 vCPUs (AMD EPYC).", "single points of a molecule or a capped cluster in HSE06-D3(BJ), ωB97M-V, r²SCAN+rVV10, in a triple-zeta basis, in the DFT code, 8 runs (3 to 18 atoms): 3 to 13 s each on 8 vCPUs (AMD EPYC).", "CCSD(T) of a molecule or a capped cluster in a triple-zeta basis, with MP2 in a quadruple-zeta one, in the DFT code, 3 runs (3 to 9 atoms): 4 to 26 s each on 8 vCPUs (AMD EPYC).", "CCSD(T) of a molecule or a capped cluster in a triple-zeta basis, with MP2 in a quadruple-zeta one, in the DFT code, 4 runs (18 atoms): 31 to 46 s each on 32 vCPUs (AMD EPYC, Intel Xeon).", "CCSD(T) of a molecule or a capped cluster in a triple-zeta basis, with MP2 in a quadruple-zeta one, in the DFT code (15 atoms): 48 s on 16 vCPUs (AMD EPYC)."]}